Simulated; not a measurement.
{"formula": "Co2PtSn4", "space_group": "R-3m", "property": "magnetic moments under pressure", "method": {"name": "r²SCAN, from cells of slightly less and more volume with the shape and atoms relaxed, at 0 K", "program": "dft", "known_error": "In our tests of r²SCAN on three strongly magnetic metals, the net moment's fall with pressure was within 12% of the measured one in two of them, but three times too small in YFe₂, and in 29 crystals whose d ln m/d ln V was 1 or more, another meta-GGA found no magnetic order in half, and typically differed by a factor of two in the rest."}, "notes": ["The values leave out spin–orbit coupling.", "The remaining notes are on the crystal's structure and ground state.", "r²SCAN puts the magnetic metals Cr, Fe and Co too low in energy beside many of their compounds, so one that has been made can seem unstable, most of all where that element is among its competing phases. r²SCAN puts grey tin, the reference for Sn, about 0.1 eV per atom too far below white tin, the metal (against the real difference in Mehl et al., arXiv:2010.07168). So a metal's formation energy can be about 0.1 eV too high for each Sn atom, as our fit to measured intermetallics also finds, with a wide scatter. That changes its energy above the hull only where elemental Sn is a competing phase."], "caution": "Some of these results are doubtful; see the notes after them.", "values": {"log_moment_slope_with_log_volume": null, "hydrostatic_bulk_modulus_GPa": 103}, "structure": {"cell": {"a": 4.098, "c": 27.235}, "sites": [["Co", "6c", 0, 0, 0.0975], ["Pt", "3a", 0, 0, 0], ["Sn", "6c", 0, 0, 0.199], ["Sn", "6c", 0, 0, 0.3845]], "relaxed_in": "r²SCAN", "starting_structure": "a calculated one from the Alexandria database"}, "ground_state": {"method": "r²SCAN", "program": "dft", "energy_above_hull_meV_per_atom": 88, "magnetic_order": "antiferromagnetic", "kind_of_order_is_decided_in_this_method": false}, "notes_on_the_results": {"notes": ["With 2% less and more volume (steps of 0.02 in ln V), and the shape and atoms relaxed, in the same magnetic order, the pressure changes by +2.16 and −1.94 GPa, which is a bulk modulus of 103 GPa. Each 1% of volume changes a by 0.38% and c by 0.23%.", "The integral of the spin density's size, which is 0.20 μB per atom, changes by −67.35% when squeezed and by +36.36% when stretched. Those make no single slope, as where the spin state changes. The squeezed side alone gives a d ln m/d ln V of 33.68 and the stretched side 18.18, and neither counts as a result.", "The remaining notes are on the crystal's structure and ground state.", "The magnetic order is undecided, since the lowest states are too close to rank with confidence. Only some starts reach its moments, and DFT often gives such a metal moments that the real one lacks, so this one's may not be real.", "In its magnetic order, a distortion strains the crystal by up to 0.2%, which is averaged out in the structure that is given."]}, "run_times": {"this_property": ["r²SCAN relaxation in a fixed cell, 11 runs (14 atoms, 320 k-points, spin-polarised): from 46 s (2 steps) to 5.4 min (4 steps) on 16 vCPUs, summing to 25 min."]}}